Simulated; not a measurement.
{"material": "Cr(110) on CdF₂(110) (fluorite structure)", "family": "metal films on oxides and halides", "design": {"metal": "Cr(110)", "substrate": "CdF2(110)"}, "interface": "Cr(110) on CdF₂(110) (fluorite structure)", "metal_structure": "bcc", "model": "A clean film on a clean face, at 0 K. It is strained to a common cell with at least six of its atoms to a layer, and never to a smaller one or a multiple of that, even where the two lattices match, so it usually meets the face at many different sites. The work of adhesion is the work to part them, or twice the metal's surface energy if that is less. The contact angle follows from it by the Young–Dupré equation.", "method": "r²SCAN+rVV10 with PAW at 450 eV, in our DFT code. The learned potential PET-MAD searched for the face's reconstruction and the film's placing, and DFT relaxed the lowest that it found, with the ceramic's lower half held and the film's outer layers rigid. There is no dipole correction. Each material's crystal and surface energy, and an insulator's band edges, were calculated once beforehand, and aren't among this design's timed runs.", "check_against_measurements": {"summary": "The work of adhesion was compared with published wetting, mostly read at second hand (Harding 1970, Ogino 1973, Li 1992, Gladkikh 2015, and others). Nearly all is of liquid drops, whose works were divided by 0.78, the median ratio of the liquids' measured tensions to the calculated surface energies. On 46 pairs, changes were 0.73 J/m² off, against 0.84 for predicting none, but changes of substrate alone were no better than predicting none, and Fe, Co and Ni on silica came out about 1 J/m² too low. So the least change is supported only for a change of metal. A single contact angle, fitted to all pairs, does better, at 0.60. Pairs that reacted in the laboratory were left out, though some are allowed here, such as Ti on MgO. The angle was not scored, and the height and the barrier are unchecked. Three pairs that were found later, on Y₂O₃ and BaTiO₃, were missed by 0.4 to 0.6 J/m², and leave those figures nearly as they are. Only 16 of the listed crystals were compared, so the rest are unchecked, as are films of Sb, Bi and compounds.", "properties": {"work of adhesion": {"bar": "missed, with an error in a change of 0.73 J/m² where at most 0.45 was allowed, and 73% of signs right where 80% were needed", "least_change_taken_as_resolved": "0.8 J/m²"}}, "failed": {"a work of adhesion's change between two substrates": "an error in a change of 0.68 J/m², against a bar of 0.45 and 0.60 for predicting no change"}}, "warnings": ["A barrier below about 1 eV may be no barrier at all, since r²SCAN's Fermi level stops near its own conduction edge, which lies up to 0.8 eV below HSE06's.", "This method makes chromium far too magnetic, with 2.4 to 2.8 μB inside test films and a lattice constant of 2.945 Å in our DFT code, and 2.7 μB and 2.950 Å for the crystal in VASP, against a measured 0.62 μB and 2.884 Å (as quoted by Harris-Lee et al. 2021, arXiv:2103.02532). Held nonmagnetic, in cells of other strains, its surface energy was a quarter higher, and its work to part about 0.1 J/m² higher on three oxides and 1.0 higher on one nitride. So its values needn't be real chromium's.", "The pair was screened for reactions by a potential with no spin, which can miss this metal's."], "caution": "Some of these results are doubtful; see the notes after them.", "work_of_adhesion_J_per_m2": 2.2, "work_to_part_J_per_m2": 2.2, "work_to_part_before_sides_relax_J_per_m2": 5.65, "work_to_part_by_PET_MAD_J_per_m2": 2.42, "given_back_as_sides_relax_J_per_m2": {"film": 0.06, "ceramic": 3.39}, "contact_angle_degrees": 107, "metal_surface_energy_J_per_m2": 3.13, "ceramic_surface_energy_mean_of_both_faces_J_per_m2": 0.84, "first_layer_above_highest_ceramic_atom_angstrom": 1.39, "first_layer_to_nearest_ceramic_atom": {"Cr–F": {"least_angstrom": 1.99, "mean_angstrom": 2.24, "film_atoms": 6, "film_atoms_near_the_least": 5, "near_means_within_angstrom": 0.35}, "Cr–Cd": {"least_angstrom": 2.73, "mean_angstrom": 2.98, "film_atoms": 6, "film_atoms_near_the_least": 4, "near_means_within_angstrom": 0.35}}, "in_the_top_angstrom_of_a_cell_of_the_bare_face": "2 F and 1 Cd", "area_angstrom2": 40.7, "film_principal_strains": [0.0516, 0.0516], "angle_as_laid_between_film_shortest_in_plane_bond_and_face_shortest_repeat_degrees": 19.5, "k_mesh": [5, 4, 1], "electron_barrier_with_HSE06_edges_eV": -0.36, "ceramic_HSE06_gap_on_its_mesh_eV": 5.28, "barrier_range_over_the_middle_atoms_eV": 1.03, "barrier_definition": "The bulk's HSE06 conduction edge, lined up on the electrostatic potential at the slab's middle atoms, less the slab's r²SCAN+rVV10 Fermi level. The range is the span of those atoms' line-ups. That span is between single sites of a thin, relaxed slab, and isn't the mean's error. In 173 test designs the innermost atoms alone moved the mean by at most about 0.25 eV.", "bulk_HSE06_and_r2SCAN_edges_seconds_on_16_CPUs": 9, "crystals": ["CdF₂ is indexed in Fm-3m, with a = 5.364 Å, as DFT relaxed it. It started from the Crystallography Open Database's entry 9009006, which PET-MAD relaxed first."], "structure_relaxed_by_PET_MAD": {"cell_angstrom": [[0.0, 5.364, 0.0], [-7.586, 0.0, 0.0], [0.0, 0.0, 26.553]], "elements": ["F", "F", "F", "F", "Cd", "Cd", "F", "F", "F", "F", "Cd", "Cd", "F", "F", "F", "F", "Cd", "Cd", "F", "F", "F", "F", "Cd", "Cd", "F", "F", "F", "F", "Cd", "Cd", "Cr", "Cr", "Cr", "Cr", "Cr", "Cr", "Cr", "Cr", "Cr", "Cr", "Cr", "Cr", "Cr", "Cr", "Cr", "Cr", "Cr", "Cr", "Cr", "Cr", "Cr", "Cr", "Cr", "Cr"], "positions_angstrom": [[-1.897, 4.088, 5.5], [-5.69, 4.088, 5.5], [-1.898, 1.272, 5.5], [-5.691, 1.272, 5.5], [-3.794, 5.362, 5.67], [-0.001, 5.362, 5.67], [-3.794, 1.361, 7.457], [-0.0, 1.361, 7.457], [-3.794, 4.0, 7.458], [-0.0, 4.0, 7.458], [-1.897, 2.681, 7.365], [-5.69, 2.681, 7.365], [-1.897, 4.023, 9.329], [-5.69, 4.023, 9.329], [-1.897, 1.341, 9.329], [-5.69, 1.341, 9.329], [-3.793, 0.0, 9.329], [0.0, 0.0, 9.329], [-3.787, 1.39, 11.293], [-0.002, 1.365, 11.292], [-3.796, 4.012, 11.357], [0.009, 4.014, 11.333], [-1.879, 2.693, 11.116], [-5.694, 2.682, 11.183], [-3.552, 2.801, 14.051], [-5.932, 4.234, 13.823], [-0.771, 2.686, 13.783], [-5.792, 1.614, 13.612], [-3.366, 5.429, 13.092], [-0.498, 5.412, 13.082], [-4.591, 1.288, 15.292], [-1.886, 3.402, 15.268], [-6.866, 4.918, 15.489], [-4.5, 4.05, 15.334], [-1.937, 0.202, 15.413], [-7.007, 2.034, 15.262], [-5.753, 3.072, 17.062], [-3.286, 4.875, 17.144], [-8.24, 1.334, 17.099], [-3.186, 2.237, 17.087], [-8.236, 3.972, 17.109], [-5.666, 0.478, 17.139], [-4.467, 1.321, 18.971], [-1.939, 3.109, 18.971], [-6.996, 4.897, 18.971], [-4.467, 4.003, 18.971], [-1.939, 0.427, 18.971], [-6.996, 2.215, 18.971], [-5.732, 3.109, 21.053], [-3.203, 4.897, 21.053], [-8.261, 1.321, 21.053], [-3.203, 2.215, 21.053], [-8.261, 4.003, 21.053], [-5.732, 0.427, 21.053]]}, "structure_relaxed_by_DFT": {"cell_angstrom": [[0.0, 5.364, 0.0], [-7.586, 0.0, 0.0], [0.0, 0.0, 26.553]], "elements": ["F", "F", "F", "F", "Cd", "Cd", "F", "F", "F", "F", "Cd", "Cd", "F", "F", "F", "F", "Cd", "Cd", "F", "F", "F", "F", "Cd", "Cd", "F", "F", "F", "F", "Cd", "Cd", "Cr", "Cr", "Cr", "Cr", "Cr", "Cr", "Cr", "Cr", "Cr", "Cr", "Cr", "Cr", "Cr", "Cr", "Cr", "Cr", "Cr", "Cr", "Cr", "Cr", "Cr", "Cr", "Cr", "Cr"], "positions_angstrom": [[-1.897, 4.088, 5.5], [-5.69, 4.088, 5.5], [-1.898, 1.272, 5.5], [-5.691, 1.272, 5.5], [-3.794, 5.362, 5.67], [-0.001, 5.362, 5.67], [-3.794, 1.361, 7.457], [-0.0, 1.361, 7.457], [-3.794, 4.0, 7.458], [-0.0, 4.0, 7.458], [-1.897, 2.681, 7.365], [-5.69, 2.681, 7.365], [-1.897, 4.023, 9.329], [-5.69, 4.023, 9.329], [-1.897, 1.341, 9.329], [-5.69, 1.341, 9.329], [-3.793, 0.0, 9.329], [0.0, 0.0, 9.329], [-3.837, 1.419, 11.231], [0.046, 1.384, 11.227], [-3.845, 4.051, 11.307], [0.049, 4.032, 11.269], [-1.886, 2.7, 11.176], [-5.696, 2.699, 11.26], [-3.578, 2.923, 13.876], [-5.958, 4.268, 13.761], [-0.736, 2.706, 13.637], [-5.777, 1.598, 13.576], [-3.322, 5.464, 12.999], [-0.535, 5.432, 12.969], [-4.45, 1.262, 15.266], [-1.944, 3.09, 15.209], [-7.015, 4.87, 15.402], [-4.533, 4.003, 15.249], [-1.932, 0.323, 15.35], [-7.02, 2.096, 15.134], [-5.733, 3.039, 17.305], [-3.213, 4.829, 17.32], [-8.262, 1.267, 17.326], [-3.209, 2.172, 17.314], [-8.256, 3.908, 17.324], [-5.724, 0.382, 17.318], [-4.465, 1.256, 19.371], [-1.937, 3.044, 19.371], [-6.994, 4.832, 19.371], [-4.465, 3.938, 19.372], [-1.937, 0.362, 19.372], [-6.994, 2.15, 19.372], [-5.73, 3.044, 21.454], [-3.201, 4.832, 21.454], [-8.259, 1.256, 21.454], [-3.201, 2.15, 21.454], [-8.259, 3.938, 21.454], [-5.73, 0.362, 21.454]]}, "notes_on_the_results": {"known_limit": "The work to part is the strained film's, while the metal's surface energy is the unstrained one. The contact angle, the cap on the work of adhesion and any interface energy therefore mix the two, and may be biased where the strain changes the film's area by over 5%, as it does in this cell. The size of that bias wasn't calculated. The size of a negative barrier is unsure. Such a value says only that this method finds no barrier, with r²SCAN+rVV10's Fermi level above even HSE06's bulk conduction edge. Electrons can then enter the ceramic and bend its bands over 1 to 3 nm, so the value depends on the depth at which it's read, which here is the middle of a thin slab. On TiO₂ and titanates, and less so on NaTaO₃ and WO₃, a negative value may come more from the line-up than from bending, as it depends on which atoms place the edge. Which atoms place the edge correctly wasn't established.", "warnings": ["The ceramic's top, from which the height is taken, is at its highest F, and 0.72 Å above the bare face's. Of the atoms in its outer 1 Å, 4 of 4 F have risen by 0.42 to 0.72 Å. The rest have kept their heights within 0.1 Å.", "The ceramic itself would cleave for less than the work of adhesion, at 1.69 J/m²."]}, "run_times": ["search of a film's placings with PET-MAD (54 atoms): 127 s on 16 vCPUs (AMD EPYC).", "r²SCAN+rVV10 relaxation of a slab in our DFT code, 6 runs (24 to 54 atoms): 23 to 472 s each on 16 vCPUs (AMD EPYC, Intel Xeon).", "r²SCAN+rVV10 levels of a slab in our DFT code (54 atoms): 85 s on 16 vCPUs (AMD EPYC)."]}